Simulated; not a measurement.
{"formula": "Fr2CrF5", "space_group": "P4/mmm", "property": "magnetic ordering temperature, exchange couplings and magnons", "method": {"name": "r²SCAN+U (U = 1 eV on Cr) fit to collinear orders' energies, with a classical Monte Carlo", "program": "The DFT code and UppASD 6.0.2", "known_error": "On oxides and fluorides with a U it was mostly too low, and came within a quarter of the measured ordering temperature for 7 of 9 in our first test but only 1 of 11 in a second, where it gave 0.1 to 2 times the measured one, and it was far too high for a ferromagnetic iodide."}, "notes": ["The couplings are from the energies of collinear orders, with the relaxed crystal held. 14 runs were made, in cells of up to 32 atoms. The k-meshes have 16 to 36 points.", "The Curie–Weiss temperature is much rougher than an ordering temperature, and can have the wrong sign where couplings compete.", "A coupling's neighbours are the number of such pairs that an atom of its first site has, on average.", "With the same couplings, quantum spins S would have mean-field and Curie–Weiss temperatures (S + 1)/S times as large as these classical ones.", "With a U the couplings and magnons may still be too strong. Classical spins order too low, which can hide that in the temperature.", "The values leave out spin–orbit coupling.", "The remaining notes are on the crystal's structure and ground state.", "Nearly all the compounds of Fr from which the hull is built are copies of like elements' compounds, so a missing competing phase is likelier than usual.", "In our tests on five chlorides and bromides, the gap in r²SCAN with a U was up to 1.5 eV too narrow. We have tested no fluoride, whose gap may be several eV too narrow.", "r²SCAN+U can choose the wrong magnetic order, or give one to a crystal that really has none."], "caution": "Some of these results are doubtful; see the notes after them.", "values": {"neel_temperature_K": null, "mean_field_temperature_K": 35, "curie_weiss_temperature_K": -35, "model_keeps_the_order": true, "magnon_bandwidth_meV": 5.9, "fastest_magnon_speed_km_per_s": 3.6, "mean_spins_with_what_they_induce_μB": {"Cr": 3.0}, "chief_couplings": [{"pair": "Cr–Cr", "distance_Å": 3.98, "neighbours": 2, "spins": "opposed", "J_meV": -4.49}, {"pair": "Cr–Cr", "distance_Å": 6.78, "neighbours": 4, "spins": "opposed", "J_meV": 0.0}, {"pair": "Cr–Cr", "distance_Å": 7.86, "neighbours": 8, "spins": "parallel", "J_meV": 0.0}, {"pair": "Cr–Cr", "distance_Å": 7.97, "neighbours": 2, "spins": "parallel", "J_meV": -0.02}]}, "structure": {"cell": {"a": 6.78, "c": 3.983}, "sites": [["Fr", "2e", 0, 0.5, 0.5], ["Cr", "1a", 0, 0, 0], ["F", "1b", 0, 0, 0.5], ["F", "4j", 0.1984, 0.1984, 0]], "relaxed_in": "r²SCAN+U (U = 1 eV on Cr)", "starting_structure": "a guess, made by putting other elements into another crystal's structure, with its cell estimated from like compounds, by learned potentials and a fit to DFT's volumes"}, "ground_state": {"method": "r²SCAN+U", "program": "dft", "energy_above_hull_meV_per_atom": 0, "magnetic_order": "antiferromagnetic"}, "notes_on_the_results": {"notes": ["They are fitted to E = −Σ J e·e over pairs of unit vectors, so a positive J favours parallel spins. There are 4 couplings, out to 8.0 Å, which take in those of longer bonds. The fit misses the energies by 0.00 meV per spin, where those energies span 9.0 meV per spin.", "All of one atom's couplings add up to: Cr +8.93 meV. In such a sum each counts as positive where it favours this order. In the model, parallel spins lie 9.0 meV per spin above this order, with the structure held.", "This order isn't quite stable in the model, but cooling it in UppASD finds nothing that is lower by a thousandth of its energy.", "In a classical Monte Carlo (UppASD) it orders at 0.90 K, against 35 K in mean field. Its couplings of over a twentieth of the strongest join the spins only into chains. The Monte Carlo's figure then rests on what little holds the order together, and on the shape of the sample that was simulated, so it isn't given as a value. Whether and where the real crystal orders would also depend on quantum fluctuations and on the anisotropy, which is left out.", "The magnons are from linear spin-wave theory without anisotropy. The long waves' speed in the slowest direction couldn't be settled."]}, "run_times": {"this_property": ["r²SCAN+U single point, 12 runs (spin-polarised): from 32 s (16 atoms, 24 k-points) to 2.6 min (32 atoms, 16 k-points) on 4 vCPUs (Intel Xeon), summing to 15 min.", "r²SCAN+U single point, 2 runs (32 atoms, 18 k-points, spin-polarised): 43 to 56 s each on 16 vCPUs (Intel Xeon).", "UppASD, classical Heisenberg Monte Carlo temperature scan with the model's ground state and spin waves (2 spins and 16 couplings per cell, supercells of some thousands of spins): 22 s on 16 vCPUs (Intel Xeon).", "Together these used 93 vCPU-minutes."]}}